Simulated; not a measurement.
{"formula": "AgCmTe2", "space_group": "P-42_1m", "property": "refractive index and optical absorption", "method": {"name": "r²SCAN+rVV10 by independent particles, moved to HSE06's gap, without excitons, local fields, phonons or spin–orbit coupling", "program": "dft", "known_error": "We have no test on magnets, and in our tests on 54 other crystals with direct gaps over 1.2 eV, it missed the refractive index measured below the gap by 3% on average."}, "notes": ["In a magnet one shift for all transitions is crude, and those within an ion's own shell, which colour many such crystals, are missing. If p, d or f levels of Cm and Te form a band edge, spin–orbit coupling mixes them, which can brighten a weak or forbidden transition, though not one that parity forbids, and can shrink the spread between polarisations. r²SCAN+rVV10 misplaces the f levels of Cm, so the transitions from or to them are unreliable.", "Spin–orbit coupling, which is left out, narrows the band gap by an estimated 0.09 eV, and may move the onsets by as much.", "The onsets share the error of HSE06's gap. We have no test on such magnets, and in our tests on four magnetic dioxides of actinides HSE06 missed the measured gap by 0.3 eV on average.", "The remaining notes are on the crystal's structure and ground state.", "Nearly all the compounds of Cm from which the hull is built are copies of like elements' compounds, so a missing competing phase is likelier than usual.", "Without spin–orbit coupling, a narrow gap in r²SCAN+rVV10 of a compound of Sb, Te, Hg or Tl can be too wide as well as too narrow.", "r²SCAN+rVV10 can choose the wrong magnetic order, or give one to a crystal that really has none."], "caution": "Some of these results are doubtful; see the notes after them.", "structure": {"cell": {"a": 7.184, "c": 4.706}, "sites": [["Ag", "2a", 0, 0, 0], ["Cm", "2c", 0, 0.5, 0.1997], ["Te", "4e", 0.2028, 0.7028, 0.7146]], "relaxed_in": "r²SCAN+rVV10", "starting_structure": "a calculated one, made by putting other elements into a structure from the Materials Project or the Crystallography Open Database, with its cell estimated from like compounds, by learned potentials and a fit to DFT's volumes"}, "values": {"refractive_index_at_long_wavelengths": 3.11, "electronic_permittivity": 9.7, "refractive_index_at_589_nm": 4.01, "refractive_index_at_589_nm_by_polarisation": {"across c": 4.04, "along c": 3.94}, "birefringence_at_long_wavelengths": 0.075, "birefringence_at_589_nm": 0.135, "abbe_number": null, "onset_of_direct_absorption_at_1_per_μm_eV": 1.92, "onset_above_band_gap_eV": 0.38, "onset_of_direct_absorption_at_10_per_μm_eV": 2.26, "direct_absorption_at_589_nm_per_μm": 3.8, "efficiency_of_an_ideal_solar_cell_0.5_μm_thick_by_direct_absorption_percent": 20.6}, "ground_state": {"method": "r²SCAN+rVV10", "program": "dft", "energy_above_hull_meV_per_atom": 12, "magnetic_order": "antiferromagnetic"}, "notes_on_the_results": {"notes": ["Every transition is moved up by 0.36 eV, which makes the least direct gap 1.57 eV, as in HSE06. The band gap in HSE06 is 1.54 eV, and without phonons nothing is absorbed between the two.", "The transition across r²SCAN+rVV10's least direct gap is forbidden or nearly so: its Kane energy 2|p|²/m is under 0.01 eV. The first transition at that point whose mean Kane energy is 1 eV or more lies 0.37 eV higher.", "Direct absorption that is under 1 per μm, but can still matter in a thick piece, begins at the least direct gap of 1.57 eV.", "Some polarisation reaches 1 per μm at 1.89 eV, and at 1.99 eV all of them do, a spread of 0.10 eV. By axis, it is first reached at 1.98 eV across c and 1.89 eV along c.", "Up to 9 eV, the mean ε₂, smoothed by 0.1 eV, has a peak of 12 at 3.8 eV.", "Light of 589 nm lies above the direct gap, so the index there is the real part of a complex one, which we haven't tested and which can change fast with the wavelength. The mean index rises by 0.1799 from 656 to 486 nm, for an Abbe number of 16.8, which doesn't count, since the crystal absorbs at or near those wavelengths.", "Sunlight (AM1.5G) offers 27.8 mA/cm² above the band gap of 1.54 eV, of which a film 500 nm thick on a mirror, with no reflection at its front, absorbs 18.2. With only the radiative loss of a perfect absorber with that gap, a film's efficiency would be 20.6%.", "The order of its spins splits polarisations that the given structure makes alike, so the spread of the onsets is unsure, and the birefringence may owe something to that order.", "The remaining notes are on the crystal's structure and ground state.", "Another structure of this formula, one built by analogy with a form of NdAgTe₂, in space group Pnma, lies 8 meV per atom below the crystal."]}, "run_times": {"this_property": ["HSE06 single point with band energies (16 atoms, 3×3×3 k-mesh, bands at 6 k-points, spin-polarised): 7.7 min on 32 vCPUs (Intel Xeon).", "PBEsol+U single point (16 atoms, 2×2×2 k-mesh, spin-polarised): 35 s on 4 vCPUs (Intel Xeon).", "HSE06 single point (16 atoms, 3×3×3 k-mesh, spin-polarised): 7.6 min on 16 vCPUs (AMD EPYC).", "r²SCAN+rVV10 single point with independent-particle optics, 2 runs (16 atoms, 96 k-points, spin-polarised): 82 s (1 k-point for the optics, 74 empty bands) and 34 min (133 empty bands, k·p interpolation between the k-points) on 16 vCPUs.", "Together these used 16 vCPU-hours."]}}